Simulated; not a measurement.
{"formula": "Ag2NiScF7", "space_group": "Imm2", "property": "relaxed structure and formation energy", "method": {"name": "r²SCAN+U (U = 2.4 eV on Ni)", "program": "dft", "known_error": "On oxides and halides with a U in our tests, it missed measured formation enthalpies by 0.03 eV per atom and volumes by 1% on average. Its competing phases and elements may have used any of our builds. Put on one zero, their energies agreed within 0.13 meV per atom in nine of ten, but about one magnetic run in fifty ended in another state."}, "notes": ["A learned potential took the relaxation's first steps, and DFT finished it. No distortion of lower symmetry was looked for, except any that an order of spins or orbitals brings, so the crystal may be unstable against one.", "The hull is built from a list of measured and predicted phases of these elements, in the same method. Most of those were relaxed by a learned potential and then loosely by DFT, which in a few left the potential's cell as it was.", "The energies of the metals with a U, and of O₂, F₂ and Cl₂, each have a shift that is fitted to measured formation enthalpies.", "In our tests on fluorides of Cr and Co, the method favoured the metal's higher valence by about 0.2 eV per metal atom, which bears on the energy above the hull.", "A label such as Ag1 counts that element's sites, in the structure's order.", "The formation energy is relative to fcc Ag, Ni's fitted energy, hcp Sc (ferromagnetic in r²SCAN, unlike the real metal; the moments lower that metal by about 40 meV per Sc atom) and F₂'s fitted energy.", "Our list of phases has no other structure of this formula, so none was compared.", "In our tests on five chlorides and bromides, the gap in r²SCAN with a U was up to 1.5 eV too narrow. We have tested no fluoride, whose gap may be several eV too narrow.", "r²SCAN+U can choose the wrong magnetic order, or give one to a crystal that really has none."], "structure": {"cell": {"a": 7.432, "b": 10.525, "c": 7.778}, "sites": [["Ag", "4c", 0.2421, 0, 0], ["Ag", "4d", 0, 0.2658, 0.2105], ["Ni", "4c", 0.2481, 0, 0.4618], ["Sc", "4d", 0, 0.2481, 0.7148], ["F", "2a", 0, 0, 0.371], ["F", "2b", 0, 0.5, 0.0482], ["F", "4d", 0, 0.1545, 0.944], ["F", "4d", 0, 0.3487, 0.4907], ["F", "8e", 0.1978, 0.1325, 0.6392], ["F", "8e", 0.1999, 0.3666, 0.7848]], "relaxed_in": "r²SCAN+U (U = 2.4 eV on Ni)", "before_relaxation": {"source": "a calculated one from the Materials Cloud three-dimensional crystals database, as copied in the data set Massive Atomic Diversity", "space_group": "Imm2", "cell": {"a": 7.357, "b": 10.489, "c": 7.783}, "sites": [["Ag", "4c", 0.2385, 0, 0], ["Ag", "4d", 0, 0.271, 0.1991], ["Ni", "4c", 0.2473, 0, 0.4507], ["Sc", "4d", 0, 0.2478, 0.7044], ["F", "2a", 0, 0, 0.3565], ["F", "2b", 0, 0.5, 0.0404], ["F", "4d", 0, 0.1552, 0.9344], ["F", "4d", 0, 0.3496, 0.4812], ["F", "8e", 0.1983, 0.1322, 0.6265], ["F", "8e", 0.2017, 0.3667, 0.775]]}}, "values": {"formation_energy_eV_per_atom": -2.606, "energy_above_hull_meV_per_atom": 13, "band_gap_eV": 2.44, "gap_is_direct": false, "least_direct_gap_eV": 2.52, "density_g_per_cm3": 4.94, "volume_Å3_per_atom": 13.83, "magnetic_order": "antiferromagnetic", "kind_of_order_is_decided_in_this_method": true, "net_moment_μB_per_formula_unit": 0.0, "dimensions_of_bonding": 3, "is_polar": true, "nearest_neighbours_Å": {"Ni–F": 1.97, "Sc–F": 2.0, "Ag–F": 2.35}, "neighbours": {"Ag1": "6 F (2 at 2.46, 2 at 2.49 and 2 at 2.66 Å) [distorted AgF₆ trigonal prism; 2 more F at 3.15 Å]", "Ag2": "7 F at 2.35 to 2.77 Å [1 more F at 3.06 Å]", "Ni": "6 F (1 at 1.97, 1 at 1.99 and 4 at 2.00 Å) [NiF₆ octahedron, angles 86 to 94°]", "Sc": "6 F (2 at 2.00, 2 at 2.01 and 2 at 2.04 Å) [ScF₆ octahedron, angles 85 to 95°]", "F1": "2 Ni at 1.97 Å (138° apart)", "F2": "2 Ni at 1.99 Å (141° apart) and 2 Ag at 2.77 Å", "F3 and F4": "1 Sc at 2.04 Å and 3 Ag at 2.35 to 2.49 Å", "F5": "1 Sc at 2.00 Å, 1 Ni at 2.00 Å (Sc–F–Ni 140°) and 1 Ag at 2.55 Å", "F6": "1 Ni at 2.00 Å, 1 Sc at 2.01 Å (Ni–F–Sc 140°) and 2 Ag at 2.66 and 2.69 Å"}, "shortest_distances_of_other_pairs_Å": {"Ag–Ni": 3.59, "Ag–Ag": 3.6, "Ag–Sc": 3.67, "Ni–Ni": 3.69, "Ni–Sc": 3.75}, "lowest_mixture_of_other_formulas": [{"formula": "AgNiF3", "space_group": "I4/mcm", "share_of_atoms": 0.455, "formation_energy_eV_per_atom": -1.866, "structure_is_from": "our own calculations"}, {"formula": "Ag2ScF5", "space_group": "Pnma", "share_of_atoms": 0.364, "formation_energy_eV_per_atom": -2.734, "structure_is_by_analogy": true}, {"formula": "ScF3", "space_group": "Pm-3m", "share_of_atoms": 0.182, "formation_energy_eV_per_atom": -4.272, "structure_is_from": "the Materials Project"}], "energy_above_that_mixture_meV_per_atom": 13}, "notes_on_the_results": {"notes": ["Through its 6 F, Ag1 shares edges with 4 Ag, 1 Ni and 2 Sc, and corners with 2 Ag (Ag–F–Ag 105°) and 2 Sc. Through its 7 F, Ag2 shares edges with 2 Ag, 2 Ni and 2 Sc, and corners with 3 Ag, 2 Ni and 2 Sc. Through its 6 F, Ni shares edges with 3 Ag, and corners with 2 Ag, 2 Ni (Ni–F–Ni 138 to 141°) and 4 Sc. Through its 6 F, Sc shares edges with 4 Ag, and corners with 4 Ag and 4 Ni.", "Occupations of the d shells' natural orbitals, out of 1 for each spin, with U = 2.4 eV on Ni: Ni, majority 1.00 × 5 and minority 1.00 × 3, 0.11, 0.09.", "The band gap is indirect, from the zone-boundary point k = (0.5, 0, 0.5) to Γ. The least direct gap lies at Γ. Here k is in the reciprocal axes of the conventional cell."]}, "run_times": {"relaxation_and_ground_state": ["The learned potential PET-OMat, first guess at the structure, which DFT may not use (22 atoms): 9 s on 4 vCPUs (Intel Xeon).", "r²SCAN+U single point, 7 runs (22 atoms): from 9 s (3×3×3 k-mesh, light settings) to 35 s (4×4×4 k-mesh, spin-polarised, light settings) on 4 vCPUs (AMD EPYC), summing to 2.5 min.", "r²SCAN+U single point, 8 runs (spin-polarised): from 20 s (44 atoms, 24 k-points, light settings) to 34 s (22 atoms, 5×5×5 k-mesh) on 16 vCPUs (AMD EPYC), summing to 3.8 min.", "r²SCAN+U relaxation (22 atoms, 3×3×3 k-mesh, spin-polarised, 7 steps): 23 s on 16 vCPUs (AMD EPYC).", "r²SCAN+U single point with band energies, 2 runs (22 atoms, 5×5×5 k-mesh, spin-polarised): 36 s (bands at 15 k-points) and 53 s (bands at 78 k-points) on 16 vCPUs (AMD EPYC).", "Together these used 1.7 vCPU-hours."]}}